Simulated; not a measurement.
{"formula": "La4PdAl", "space_group": "P2_1/m", "property": "orbital make-up of the electronic states", "method": {"name": "r²SCAN, with Löwdin's projections of the states", "program": "our DFT code", "known_error": "In our tests on 61 crystals, our DFT code and VASP agreed within 0.05 eV on a centre and 1 point on a share nine times in ten, but another choice of orbitals often changes a share by 10 to 60% of itself, and typically moves a centre by 0.1 eV, or by 0.3 for an early metal's d and 0.7 for a metal's p."}, "notes": ["Our DFT code projects the states on free atoms' orbitals, made orthogonal by Löwdin's method, and our own script averages over energy, so counts and shares are approximate.", "A shell's centre is the mean energy of the middle 80% of its filled states, over all its element's atoms, and its marks are the means around their 10% and 90% points. Its count includes its share of the bonds, so a formally empty shell has one too.", "Energies are from the Fermi level, and states are counted down to −12 eV, or −17 for La 5d and Al 3p. A shell may have gaps between its marks, so its centre is a mean and needn't be a level. Weight in a distant band can pull a mark far out, and the centre too.", "Densities of states are of both spins, and are converged to about 5%, except beside narrow peaks and in dips. Those at the Fermi level are averaged over about 0.1 eV, so beside a steep edge they take in its tail.", "The rest of the states lies in shells that aren't named, such as most elements' outer s, or in no orbital, as between the atoms. Most metals' empty p shells aren't projected on, so their neighbours' counts and shares take in part of that weight.", "The d shell of La is wide enough to take in part of the neighbours' states, so its weight in the filled states and at the Fermi level can be too high.", "The f shell of La is empty in the free atom, so its count is mixed in from other states, and its weight in the filled states and at the Fermi level depends much on the projection."], "structure": {"cell": {"a": 5.441, "b": 7.356, "c": 8.929, "beta": 97.77}, "sites": [["La", "2e", 0.1765, 0.25, 0.05], ["La", "2e", 0.7816, 0.25, 0.6194], ["La", "4f", 0.3159, 0.522, 0.7249], ["Pd", "2e", 0.6745, 0.25, 0.9406], ["Al", "2e", 0.233, 0.25, 0.4154]], "relaxed_in": "r²SCAN", "starting_structure": "a calculated one from the Alexandria database"}, "values": {"filled_shells": {"La 5d": {"electrons_per_atom": 2.3, "centre_eV": -1.4, "lower_mark_eV": -3.9, "upper_mark_eV": -0.2}, "La 4f": {"electrons_per_atom": 0.1, "centre_eV": -1.24, "lower_mark_eV": -3.5, "upper_mark_eV": -0.1}, "Pd 4d": {"electrons_per_atom": 9.2, "centre_eV": -3.35, "lower_mark_eV": -3.7, "upper_mark_eV": -2.8}, "Al 3p": {"electrons_per_atom": 2.0, "centre_eV": -1.33, "lower_mark_eV": -2.1, "upper_mark_eV": -0.5}}, "states_at_the_fermi_level_per_eV_per_atom": 1.0, "mean_states_per_eV_per_atom_in_ranges_from_the_fermi_level": {"−1.5 to 0 eV": 0.93, "−0.3 to 0 eV": 1.01, "0 to 0.3 eV": 1.01, "0 to 1.5 eV": 1.33}, "shares_at_the_fermi_level_percent": {"La 5d": 70, "La 4f": 7, "Al 3p": 6, "Pd 4d": 3, "the rest": 13}, "states_at_the_fermi_level_per_eV_per_atom_of_its_element": {"La 5d": 1.05, "La 4f": 0.11, "Pd 4d": 0.16, "Al 3p": 0.38}}, "ground_state": {"method": "r²SCAN", "program": "our DFT code", "energy_above_hull_meV_per_atom": 53, "magnetic_order": "none"}, "notes_on_the_results": {"notes": ["Within 1.5 eV of the Fermi level the density of states, per eV and atom and averaged over about 0.1 eV, is highest (1.96) at +1.30 eV. Within 1.5 eV of the Fermi level it is lowest (0.63) at −0.90 eV."]}, "run_times": {"this_property": ["Our DFT code, r²SCAN single point with density of states (12 atoms, 140 k-points, 864-point k-mesh for the density of states): 75 s on 16 vCPUs (AMD EPYC)."]}}